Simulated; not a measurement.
{"reaction": "NbH5 + NH3 → NbH4(NH2) + H2", "what": "Exchange of H in niobium pentahydride with NH3, in the gas", "ligands": {"NH2": "amido"}, "about": "Each species is calculated as one uncharged molecule in vacuum, in its lowest form found, whatever its form in a real solid, liquid or vapour. Molecules are chosen to fill series, and some have never been made.", "series": ["Exchange of X in NbX5 with NH3, in the gas"], "method": {"program": "The DFT code, in Gaussian basis sets, with all electrons and scalar relativity (X2C).", "structures": "Shapes, conformers and spins were searched with the learned potential OrbMol-v2. The lowest few of each spin were then relaxed in PBE0-D3(BJ), which also gave the harmonic vibrations. That used x2c-TZVPPall on C and H, and the energies' basis on other atoms.", "energies": "Single points on those structures, each with a search for lower electronic states, in x2c-TZVPPall (quadruple zeta from K on) with added diffuse functions, and with no counterpoise correction. Open shells are unrestricted, and so is a singlet where that lowers it. Each species has the spin that is lowest in ωB97M-V, which is the main method. ωB97M(2) is a double hybrid.", "CCSD(T)": "On restricted Hartree–Fock orbitals, in x2c-TZVPPall, plus MP2's change on going to x2c-QZVPPall with added diffuse functions. Hf to Hg instead have cc-pwCVTZ-PP and cc-pwCVQZ-PP, with core potentials. The valence is correlated, with any shells just under it, and the rest is frozen. It isn't extrapolated to a complete basis.", "thermal_terms": "An ideal gas at 1 bar, of rigid rotors with PBE0-D3(BJ)'s unscaled harmonic vibrations. The entropy of modes under about 100 cm⁻¹ is damped by Grimme's formula. Only one conformer counts, so entropies and free energies of floppy molecules are rough. All the methods share these terms, and the spin–orbit shift.", "charges_and_bond_orders": "Intrinsic charges and spin populations come from the DFT code's own form of intrinsic atomic orbitals, and bond orders are Wiberg–Mayer indices in similar orbitals.", "spin_orbit_coupling": "Its shift is that of self-consistent two-component PBE0, in a triple-zeta basis with spin–orbit core potentials on heavy atoms. A light degenerate radical has its first-order lowering instead, and a free F, Cl or Br atom has its hydride's shift plus that lowering (an atom's from the DFT code's built-in PBE atom)."}, "check_against_measurements": "This reaction counts as unchecked, as the check had too few cases like it. On 30 measured exchange enthalpies (nearly all the mean, per ligand, of replacing all of a centre's halides, methyls or hydrides with HF or water), ωB97M-V is off by a mean of 5 kJ/mol (11%), and passes the marks that were set beforehand.", "check_of_the_search": "Of 139 random reactions that were searched again, with 2.5 times the effort and other random starts, 0 of 263 species and 2 of 32 saddles came out over 4 kJ/mol lower. The largest fall in a barrier was 41 kJ/mol (13%). The reaction enthalpies moved by a mean of 0.1 kJ/mol (0.04%). That leaves out 1 whose repeat hadn't ended.", "products_less_reactants": {"enthalpy_at_298_K_kJ_per_mol": {"ωB97M-V": -136.6, "PBE0-D3(BJ)": -139.2, "r²SCAN-D4": -148.9, "ωB97M(2)": -147.2, "CCSD(T)": -146.2}, "agreement": "The 5 values agree on its sign. They span 12 kJ/mol, or 9% of ωB97M-V's.", "its_parts_kJ_per_mol": {"ωB97M-V electronic energy": -126.3, "spin–orbit shift": 0.1, "PBE0-D3(BJ) zero-point energy": -11.3, "heating to 298 K": 0.9}, "PBE0-D3(BJ)_entropy_at_298_K_J_per_mol_K": -34, "ωB97M-V_Gibbs_energy_at_1_bar_kJ_per_mol": {"298 K": -126, "500 K": -121, "700 K": -116}, "D3(BJ)_dispersion's_part_of_PBE0's_value_kJ_per_mol": -3.1}, "barrier": {"path": "One step, in the reactant's spin, in which one molecule of the co-reactant binds to the centre, and passes a hydrogen to the leaving ligand's donor atom. No other mechanism was searched, and one may be faster. Any complex of the two reactants isn't calculated here. Where a Lewis acid meets a base such as NH3 or H2O, the barrier from their complex can be higher by 100 kJ/mol or more.", "search": "It's the lowest found in 16 tries with the learned potential OrbMol-v2, refined in ωB97M-V. It was followed downhill to both sides in ωB97M-V too.", "check_against_measurements": "This kind of step is unchecked, as the check had no such case. A check on 9 measured activation energies (of β-hydride elimination from alkyls of B, Al and Ga, and of the decay of SiH4, Si2H6 and GeH4) missed its marks, as only 5 gave a saddle in PBE0. With ωB97M-V added for such saddles, 9 of the same cases give one, and ωB97M-V is off by a mean of 10 kJ/mol (6.3%), and most on Si2H6, whose saddle lies under its products. Its changes between like molecules are 83% off, and too few are clear for a verdict.", "notes": ["PBE0-D3(BJ) gave no saddle here that could be followed down to both sides, so for this barrier the structures and vibrations of the saddle and the reactants are ωB97M-V's.", "The saddle lies below the separate reactants, which first bind to each other."], "from_the_separate_reactants_to_the_saddle_without_tunnelling": {"enthalpy_at_298_K_kJ_per_mol": {"ωB97M-V": -42.0, "PBE0-D3(BJ)": -61.4, "r²SCAN-D4": -64.0, "ωB97M(2)": -50.8, "CCSD(T)": -49.0}, "agreement": "The 5 values agree on its sign. They span 22 kJ/mol, or 52% of ωB97M-V's.", "its_parts_kJ_per_mol": {"ωB97M-V electronic energy": -39.3, "spin–orbit shift": 0.1, "ωB97M-V zero-point energy": 4.9, "heating to 298 K": -7.8}, "ωB97M-V_entropy_at_298_K_J_per_mol_K": -146, "ωB97M-V_Gibbs_energy_at_1_bar_kJ_per_mol": {"298 K": 1, "500 K": 31, "700 K": 60}, "D3(BJ)_dispersion's_part_of_PBE0's_value_kJ_per_mol": -7.0}, "saddle_in_ωB97M-V_with_PBE0's_charges_and_orders": {"imaginary_wavenumber_cm⁻¹": 1369, "breaking": [{"bond": "N–H", "length_Å": 1.316, "order": 0.42}, {"bond": "Nb–H", "length_Å": 1.834, "order": 0.51}], "forming": [{"bond": "H–H", "length_Å": 1.072, "order": 0.34}, {"bond": "Nb–N", "length_Å": 2.13, "order": 0.67}], "moving_hydrogen's_intrinsic_charge_e": 0.21, "centre's_intrinsic_charge_e": 0.82, "atoms_Å": "Nb 0.000 0.000 0.000; H 0.985 -0.277 1.377; H 0.681 -0.172 -1.615; H 0.620 1.450 0.768; H -0.538 -1.460 0.970; H 1.007 -1.376 -0.108; N -2.123 -0.029 0.168; H -1.446 -0.898 0.887; H -2.544 0.791 0.587; H -2.844 -0.650 -0.170"}}, "rates": {"method": "Transition-state theory for this one path, with no tunnelling or recrossing, for a free precursor molecule in 100 Pa of the co-reactant. It's capped where the step or its reverse would outrun the collisions of hard spheres 5 Å across. Where the two bind by over about 90 kJ/mol, most of the precursor can be held as their complex, and reacts more slowly than this. It's the forward rate alone, in the high-pressure limit, so a small molecule at a reactor's pressure can be far slower, and a surface far faster. The rates aren't checked against measurements, and an error of 10 kJ/mol changes one 8-fold at 300 °C. The methods share their entropies, whose error can be tenfold too, and isn't in the spread.", "200 °C": {"log10_of_the_rate_per_s": {"ωB97M-V": 7.0, "PBE0-D3(BJ)": 7.0, "r²SCAN-D4": 7.0, "ωB97M(2)": 7.0, "CCSD(T)": 7.0}, "spread_across_methods_in_powers_of_ten": 0.0, "at the cap that the reactants' meeting sets": ["PBE0-D3(BJ)", "r²SCAN-D4", "ωB97M(2)", "CCSD(T)"], "in_ωB97M-V": {"set_by": "the saddle", "ΔH_kJ_per_mol": -43, "log10_of_the_prefactor_of_exp(−ΔH/RT)_per_s": 2.3}}, "300 °C": {"log10_of_the_rate_per_s": {"ωB97M-V": 6.3, "PBE0-D3(BJ)": 7.0, "r²SCAN-D4": 7.0, "ωB97M(2)": 7.0, "CCSD(T)": 6.9}, "spread_across_methods_in_powers_of_ten": 0.7, "at the cap that the reactants' meeting sets": ["PBE0-D3(BJ)", "r²SCAN-D4", "ωB97M(2)"], "in_ωB97M-V": {"set_by": "the saddle", "ΔH_kJ_per_mol": -42, "log10_of_the_prefactor_of_exp(−ΔH/RT)_per_s": 2.4}}, "400 °C": {"log10_of_the_rate_per_s": {"ωB97M-V": 5.8, "PBE0-D3(BJ)": 6.9, "r²SCAN-D4": 6.9, "ωB97M(2)": 6.4, "CCSD(T)": 6.3}, "spread_across_methods_in_powers_of_ten": 1.2, "at the cap that the reactants' meeting sets": ["PBE0-D3(BJ)", "r²SCAN-D4"], "in_ωB97M-V": {"set_by": "the saddle", "ΔH_kJ_per_mol": -42, "log10_of_the_prefactor_of_exp(−ΔH/RT)_per_s": 2.5}}}, "species": [{"species": "NbH5", "name": "niobium pentahydride", "formula": "H5Nb", "spin": "singlet", "starts_relaxed": {"by the learned potential": 16, "by DFT, until clearly higher": 4}, "in_PBE0-D3(BJ)": {"bonds_to_the_centre": [{"ligand": "H", "count": 2, "distances_Å": {"Nb–H": 1.712}, "bond_order": 0.89, "relaxed_force_constant_N_per_m": 194, "ligand's_intrinsic_charge_e": -0.13}, {"ligand": "H", "count": 2, "distances_Å": {"Nb–H": 1.748}, "bond_order": 0.91, "relaxed_force_constant_N_per_m": 180, "ligand's_intrinsic_charge_e": -0.22}, {"ligand": "H", "count": 1, "distances_Å": {"Nb–H": 1.774}, "bond_order": 0.93, "relaxed_force_constant_N_per_m": 186, "ligand's_intrinsic_charge_e": -0.28}], "angles_degrees": {"H–Nb–H": [64, 70, 105, 116, 118, 120]}, "centre's_charge_e": {"intrinsic": 0.98, "Bader": 1.91}, "dipole_moment_D": 1.55, "highest_filled_level_eV": -8.3, "orbital_gap_eV": 5.17, "zero_point_energy_kJ_per_mol": 82.9, "entropy_at_298_K_J_per_mol_K": 260, "strongest_harmonic_infrared_bands_[cm⁻¹,km/mol]": [[334, 157], [1785, 417], [1809, 137], [1849, 218], [1894, 209]], "atoms_Å": "Nb 0.000 0.000 0.000; H 1.439 0.536 0.756; H -0.147 0.092 -1.740; H -0.198 1.643 0.564; H -0.902 -1.277 0.839; H 1.471 -0.467 -0.742"}}, {"species": "NH3", "name": "ammonia", "formula": "H3N", "smiles": "N", "spin": "singlet"}, {"species": "NbH4(NH2)", "name": "amidotetrahydridoniobium", "formula": "H6NNb", "spin": "singlet", "starts_relaxed": {"by the learned potential": 24, "by DFT, until clearly higher": 4}, "in_PBE0-D3(BJ)": {"bonds_to_the_centre": [{"ligand": "H", "count": 2, "distances_Å": {"Nb–H": 1.74}, "bond_order": 0.88, "relaxed_force_constant_N_per_m": 195, "ligand's_intrinsic_charge_e": -0.19}, {"ligand": "H", "count": 1, "distances_Å": {"Nb–H": 1.709}, "bond_order": 0.86, "relaxed_force_constant_N_per_m": 209, "ligand's_intrinsic_charge_e": -0.11}, {"ligand": "H", "count": 1, "distances_Å": {"Nb–H": 1.789}, "bond_order": 0.9, "relaxed_force_constant_N_per_m": 180, "ligand's_intrinsic_charge_e": -0.3}, {"ligand": "NH2", "count": 1, "distances_Å": {"Nb–N": 1.923}, "bond_order": 1.3, "relaxed_force_constant_N_per_m": 392, "ligand's_intrinsic_charge_e": -0.19}], "angles_degrees": {"H–Nb–H": [62, 109, 122, 123], "H–Nb–N": [98, 118, 120]}, "centre's_charge_e": {"intrinsic": 0.99, "Bader": 1.99}, "dipole_moment_D": 2.93, "highest_filled_level_eV": -7.45, "orbital_gap_eV": 5.33, "zero_point_energy_kJ_per_mol": 135.9, "entropy_at_298_K_J_per_mol_K": 288, "strongest_harmonic_infrared_bands_[cm⁻¹,km/mol]": [[539, 199], [833, 122], [1753, 404], [1838, 352], [1909, 176]], "atoms_Å": "Nb 0.000 0.000 0.000; H 1.645 -0.566 -0.025; H 0.926 0.284 -1.407; H -0.622 1.121 -1.176; H -1.108 -1.399 0.132; N 0.168 1.230 1.469; H -0.324 1.175 2.353; H 0.776 2.040 1.456"}}, {"species": "H2", "name": "hydrogen", "formula": "H2", "smiles": "[H][H]", "spin": "singlet"}], "run_times": ["search over shapes, conformers and spins, with the learned potential OrbMol-v2, 4 runs (2 to 8 atoms): 10 to 30 s each on 4 vCPUs (AMD EPYC).", "PBE0-D3(BJ) relaxations and vibrations, in the DFT code, 4 runs (2 to 8 atoms): 3 to 189 s each on 4 vCPUs (AMD EPYC).", "single points in four functionals, with PBE0's charges and bond orders, in the DFT code, 7 runs (2 to 10 atoms): 7 to 88 s each on 4 vCPUs (AMD EPYC).", "PBE0 single points without and with spin–orbit coupling, in the DFT code, 7 runs (2 to 10 atoms): 3 to 12 s each on 4 vCPUs (AMD EPYC).", "CCSD(T) in a triple-zeta basis, and MP2 in a quadruple-zeta one, in the DFT code, 5 runs (2 to 6 atoms): 3 to 14 s each on 4 vCPUs (AMD EPYC).", "CCSD(T) in a triple-zeta basis, and MP2 in a quadruple-zeta one, in the DFT code, 2 runs (8 to 10 atoms): 19 to 29 s each on 8 vCPUs (AMD EPYC).", "search for the saddle point, with the learned potential OrbMol-v2 (10 atoms): 192 s on 4 vCPUs (AMD EPYC).", "PBE0-D3(BJ) saddle search and vibrations, in the DFT code (10 atoms): 301 s on 4 vCPUs (AMD EPYC).", "ωB97M-V saddle search, relaxations and vibrations, in the DFT code (10 atoms): 464 s on 8 vCPUs (AMD EPYC)."]}